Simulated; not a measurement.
{"formula": "MnZn", "space_group": "Pm-3m", "property": "surface energy and work function", "of": {"face": "(1 1 0)", "termination": "MnZn, with MnZn at 2.15 Å beneath it as cut"}, "method": {"name": "r²SCAN on a slab", "program": "dft", "known_error": "In our r²SCAN tests on four faces of Fe and Ni, work functions were 0.25 to 1.0 eV too low, and Fe's mean surface energy matched measurement; other magnets' are untested."}, "notes": ["The slab was started in the crystal's magnetic order, and no other was tried at the face.", "The surface stress is rough: in our test on one face of a metal, it went from 0.8 to 1.9 N/m with the mesh and the thickness.", "The moments are sizes, for each element's outermost atoms, however deep those lie. Each is within a sphere whose radius is about 0.4 of its atom's shortest bond, so a change in that bond at the face changes the value by that alone.", "The cut breaks 30.5 Mn–Zn (2.64 Å), 15.3 Mn–Mn (3.04 Å) and 15.3 Zn–Zn (3.04 Å) bonds per nm², for the two new faces together.", "The slab is bare and stoichiometric. A learned potential (PET-OMat) chose its cut and starting positions, from which r²SCAN relaxed it. A reconstruction may have been missed, and no other thickness was tried.", "The remaining notes are on the crystal's structure and ground state.", "r²SCAN can give a metal moments that are too large, or that the real one lacks, and can choose the wrong order.", "r²SCAN's large moments on Mn made several metals' volumes over 5% too large in our tests."], "values": {"surface_energy_J_per_m2": 1.49, "work_function_eV": 4.57, "tensile_surface_stress_averaged_over_directions_N_per_m": 1.5, "outer_atoms_move_out_from_slab_middle_A": {"Mn": -0.03, "Zn": 0.16}, "moment_within_spheres_of_topmost_atoms_μB": {"Mn": 4.02}, "their_moment_within_spheres_in_the_crystal_μB": {"Mn": 3.82}}, "structure": {"cell": {"a": 3.043}, "sites": [["Mn", "1a", 0, 0, 0], ["Zn", "1b", 0.5, 0.5, 0.5]], "relaxed_in": "r²SCAN", "starting_structure": "a measured one from the Crystallography Open Database", "slab": {"atoms": 20, "thickness_A": 10.8, "surface_cell": {"a": 4.3, "b": 6.09, "gamma": 90.0}}}, "ground_state": {"method": "r²SCAN", "program": "dft", "energy_above_hull_meV_per_atom": 0, "magnetic_order": "antiferromagnetic"}, "run_times": {"this_property": ["The learned potential PET-OMat, first guess at the structure, which DFT may not use (4 atoms): 8 s on 4 vCPUs (AMD EPYC).", "The learned potential PET-OMat, screening and relaxations of candidate slabs, 3 runs (at most 96 atoms): from 24 s (1 face) to 87 s (7 faces) on 16 vCPUs (AMD EPYC), summing to 2.3 min.", "r²SCAN relaxation in a fixed cell, 2 runs (spin-polarised, cell with vacuum, 4 steps): 40 s (16 atoms, 81 k-points) and 55 s (20 atoms, 54 k-points) on 4 vCPUs (Intel Xeon).", "r²SCAN single point, 4 runs (spin-polarised): from 24 s (4 atoms, 3,718 k-points) to 83 s (20 atoms, 117 k-points, cell with vacuum) on 4 vCPUs (Intel Xeon 6975P-C), summing to 3.4 min.", "r²SCAN relaxation in a fixed cell, 3 runs (spin-polarised, cell with vacuum): from 14 s (12 atoms, 81 k-points, 4 steps) to 76 s (24 atoms, 45 k-points, 5 steps) on 16 vCPUs (AMD EPYC), summing to 2.3 min.", "r²SCAN single point, 4 runs (spin-polarised): from 17 s (12 atoms, 169 k-points, cell with vacuum) to 94 s (24 atoms, 104 k-points, cell with vacuum) on 16 vCPUs (AMD EPYC), summing to 3.4 min.", "r²SCAN single point (4 atoms, 3,211 k-points, spin-polarised): 29 s on 4 vCPUs (AMD EPYC).", "Together these used 2.5 vCPU-hours.", "These runs were for 5 cuts of its faces together."]}}